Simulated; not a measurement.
{"formula": "Cr2SeS2", "space_group": "Immm", "property": "magnetic ground state among collinear orders", "method": {"name": "r²SCAN", "program": "dft", "known_error": "On insulators without a U in our tests, it told rightly whether a magnet has a net moment or is an antiferromagnet in 124 of 135, missed measured ordered moments by 0.4 μB on average, and gave an order to 9 of 22 that really have none. Its competing phases and elements may have used any of our builds. Put on one zero, their energies agreed within 0.13 meV per atom in nine of ten, but about one magnetic run in fifty ended in another state."}, "notes": ["The moments are spins alone, and a site's is that within a sphere whose radius is about 0.4 of its atom's shortest bond."], "caution": "Some of these results are doubtful; see the notes after them.", "values": {"magnetic_order": "antiferromagnetic", "kind_of_order_is_decided_in_this_method": true, "net_moment_μB_per_formula_unit": 0.0, "site_moments_μB": {"Cr": [2.75, -2.75], "S": [0.12, -0.12]}, "list_of_orders": [{"order": "the ground state's order (spins opposed in none of the Cr–Cr pairs at 3.53 Å, none at 3.59 Å, all at 3.67 Å, none at 4.76 Å and all at 5.09 Å)", "energy_meV_per_magnetic_atom": -18.4}, {"order": "parallel spins", "energy_meV_per_magnetic_atom": 0}, {"order": "spins opposed in all of the Cr–Cr pairs at 3.53 Å, half at 3.59 Å, none at 3.67 Å, none at 4.76 Å and all at 5.09 Å", "energy_meV_per_magnetic_atom": 17.5}, {"order": "spins opposed in none of the Cr–Cr pairs at 3.53 Å, half at 3.59 Å, all at 3.67 Å, all at 4.76 Å and all at 5.09 Å", "energy_meV_per_magnetic_atom": 26}]}, "structure": {"cell": {"a": 3.529, "b": 4.752, "c": 11.324}, "sites": [["Cr", "4i", 0, 0, 0.1602], ["Se", "2b", 0, 0.5, 0.5], ["S", "4j", 0.5, 0, 0.3021]], "relaxed_in": "r²SCAN", "starting_structure": "a calculated one from the Alexandria database"}, "ground_state": {"method": "r²SCAN", "program": "dft", "energy_above_hull_meV_per_atom": 91}, "notes_on_the_results": {"notes": ["By their coarse meshes of k-points, the list's energies can be several meV off.", "Spins are parallel out to 3.59 Å, and opposed in all of the Cr–Cr pairs at 3.63 Å and in none at 4.75 Å. The spins form (001) layers 2.0 to 3.6 Å apart, two up and two down. The pairs that Se or S bridges at over 140° are Cr–S–Cr at 4.75 Å (160°), all parallel; and Cr–Se–Cr at 5.06 Å (180°), all opposed.", "This is the lowest state found from 11 collinear starts. The list's distances and energies, per Cr, are from rougher runs with fewer k-points, on the structure relaxed from parallel spins. With the two compared states relaxed and with the full k-points, this state lies 20 meV per Cr below parallel spins. The list leaves out further states, from +28 up. In the list, the state at 0 is a metal.", "Without a U, the gap in r²SCAN of a compound with moments on an open d shell can be several times too narrow."]}}